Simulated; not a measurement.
{"what": "Modifying a surface, as before an etch: added HBr, on bare GaAs(110)", "coverage": "1 HBr molecule in the cell, which is 0.7 per nm², or 1/6 for each (1×1) cell of the unreconstructed face", "series": "The coverage changes, through 1, 3, 6, 9 and 12 in the cell.", "method": "Plane-wave PAW DFT in our DFT code, with a smooth cutoff centred on 570 eV, a Γ-centred 3×3 mesh, a dipole correction, and Gaussian smearing of 0.02 eV, extrapolated to zero. Slabs and gases were relaxed in r²SCAN+rVV10. RPBE, rev-vdW-DF2 and HSE06 are single points on the r²SCAN+rVV10 structures and lattice, and of those only rev-vdW-DF2 has dispersion. The cell keeps the untreated lattice, so a modified layer can be strained. Energies have no zero-point, thermal or spin–orbit terms, and none is a barrier. Each slab's energy had a search for lower electronic states, spin-polarised ones included (a lighter one in HSE06). Each gas is the lowest of a few shapes, in each functional's own lowest spin, which needn't be the measured ground state.", "starting_surface": "Ga₃₀As₃₀, over 135.3 Å². The slab was cut from the bulk crystal, with 5 atomic layers and a bare, relaxed back. The lowest 2 are held.", "search": "Basin hopping with short anneals, on the learned potentials PET-MAD-XS and PET-MAD-S (1.6), which have no spin, tried 4,605 structures, with the added atoms on the surface, in its bonds and beneath it. The lowest structures on like materials and with other added elements were also tried here, first on a learned potential. The surface's own atoms could move, but none was added or lost. A structure didn't count if a molecule had come off (but for a hydride that hydrogen bonds hold), if two like added atoms had bonded, if one lay among the held atoms, or if it stood over 6 Å above the starting top. DFT calculated 4 of them and relaxed 4, with PET-MAD-S choosing the optimiser's steps. The lowest in this cell needn't be the real surface's form, nor one that it can reach.", "known_errors": "This kind's check against measurements passed for structures, and missed for energies and levels. In r²SCAN+rVV10, 25 bond lengths of adatoms on metals, Si and Ge were off by a mean 1.3% (0.03 Å), and the commonest site was right in all 30 layers, though for I on Ni(100) the lowest structure was a rebuilt one, and not the measured overlayer. It overbound H, O, Cl and I on metals by a mean 12% of the bond to the free atom (0.41 eV in 14 cases, against a mark of 8%), and by 28% in the four with a halogen. On those 14, rev-vdW-DF2 erred by 12% and RPBE by 5%. They take the lowest calculated coverage, which can be below the measured one. In r²SCAN+rVV10, eight changes of a work function, ionisation energy or electron affinity were off by a mean 38% (0.51 eV, against a mark of 25%), and 11 of 12 measured signs were right. The largest error was 87% (2.6 eV), for O on diamond, where the search found a rebuilt layer that the real surface needn't have. No binding energy was checked on a semiconductor. Against nine measured enthalpies of reactions among main-group gases, the bare electronic energies were off by a mean 2% (0.16 eV) in r²SCAN+rVV10, 8% in RPBE, 5% in rev-vdW-DF2 and 2% in HSE06. Against four of tungsten's fluorides, which also lack spin–orbit coupling, r²SCAN+rVV10 overbound by a mean 7% (0.9 eV). Removal energies haven't been checked against measurements, and aren't etch rates. They can jump by several eV between coverages, with how well the hole heals. Of about 1,600 whose remaining atoms another calculation also reached, a fifth were over 10% lower with the rest in its lowest known form. RPBE's removal energies can be far below the others'. In one test each on Si, TiN and HfO₂, relaxing the slabs in RPBE at its own volume raised them by 1, 5 and 19% (up to 0.65 eV), which closed under a fifth of that difference. A second search, twice as hard and from another seed, ended over 0.05 eV a cell above or below the first in 3 of 78 plain overlayers, and in 33 of 76 rebuilt layers. Those 33 differed by a median 3% of the mean reaction energy (0.04 eV), and four by over 10%. On the same structures and one k-point, VASP differed from our DFT code by a mean 0.7% in both 173 reaction energies (0.01 eV) and 100 removal energies (0.03 eV).", "lowest_structure_in_r²SCAN+rVV10": "The added atoms lie on the surface, and break none of its back bonds. Still whole: 0 of the 1 HBr.", "reaction_energies_eV (negative is downhill)": [{"reaction": "HBr(g) → HBr(surface, split or whole)", "mean_from_the_starting_surface": {"r²SCAN+rVV10": -1.46, "RPBE": -0.82, "rev-vdW-DF2": -1.26, "HSE06": -1.19}, "methods_on_its_sign": "they agree"}], "taking_off_an_atom": {"about": "The energy to take one atom of the surface into the gas, alone or with ligands from within 5 Å. PET-MAD-S ranked up to 12 unlike atoms that have enough within that reach, mostly with only their own and the nearest others, and DFT relaxed what the easiest of those left behind. That had no further search, so each value is an upper bound on its reaction's energy in this cell. A lone atom was taken from a modified site. Bonds and moves are net changes, since a like atom can drop into the hole. Only these products were tried.", "from_this_surface": [{"leaves_as": "GaBr(g)", "its_unpaired_electrons_in_r²SCAN+rVV10": 0, "energy_eV": {"r²SCAN+rVV10": 2.9, "RPBE": 1.44, "rev-vdW-DF2": 2.1, "HSE06": 2.41}, "methods_on_the_sign": "they agree", "bonds_cut": {"As–Ga": 3}, "net_bonds_gained_by_the_rest": {"As–As": 1}, "its_ligands": "It had 1 of its 1 ligand already.", "atoms_tried": 5, "largest_move_of_the_rest_Å": 1.32}], "from_the_starting_surface": [{"leaves_as": "Ga(g)", "its_unpaired_electrons_in_r²SCAN+rVV10": 1, "energy_eV": {"r²SCAN+rVV10": 5.01, "RPBE": 3.89, "rev-vdW-DF2": 4.36, "HSE06": 4.7}, "methods_on_the_sign": "they agree", "bonds_cut": {"As–Ga": 3}, "net_bonds_gained_by_the_rest": {"As–As": 1}, "atoms_tried": 2, "largest_move_of_the_rest_Å": 1.27}]}, "the_modified_layer": {"about": "All in r²SCAN+rVV10, as means over each group. For the surface's own atoms, two numbers are the values before and after the modification. Bonds are judged by distance. A back bond joins two of the starting surface's atoms, other than H and terminal groups, and counts as broken once it's 25% longer or another atom has gone into it. ICOHP (more negative for a stronger covalent bond, and not a bond energy) and the bond order ICOBI come from our DFT code's own, still provisional projection, and compare only between bonds of the same elements. Bader's charges are left out where their basins are in doubt. Löwdin's depend on the projection, and show only trends.", "added_atoms": [{"atoms": "1 Br, bonded to 1 Ga", "height_over_those_Å": 1.96, "Bader_charge_e": -0.56, "Löwdin_charge_e": -0.24, "Br–Ga": {"length_Å": 2.336, "ICOHP_eV": -5.96, "ICOBI": 0.9}}, {"atoms": "1 H, bonded to 1 As", "height_over_those_Å": 1.18, "Bader_charge_e": -0.2, "Löwdin_charge_e": 0.05, "H–As": {"length_Å": 1.509, "ICOHP_eV": -6.02, "ICOBI": 0.95}}], "lowest_and_highest_added_atom_over_the_starting_top_Å": [0.8, 1.73], "mean_distance_to_the_nearest_like_added_atom_Å": {"H": 11.3, "Br": 11.3}, "the_surface's_atoms": [{"atoms": "1 As, bonded to 1 H of the added atoms", "rise_Å": -0.37, "Bader_charge_e": [-0.63, -0.29], "change_of_Löwdin_charge_e": 0.19, "back_bonds_an_atom": {"before": 3.0, "kept": 3.0}, "kept_back_bonds": {"to": "Ga", "length_Å": [2.435, 2.472], "ICOHP_eV": [-5.25, -4.8], "ICOBI": [0.933, 0.787]}}, {"atoms": "1 Ga, bonded to 1 Br of the added atoms", "rise_Å": 0.44, "Bader_charge_e": [0.68, 0.92], "change_of_Löwdin_charge_e": -0.04, "back_bonds_an_atom": {"before": 3.0, "kept": 3.0}, "kept_back_bonds": {"to": "As", "length_Å": [2.416, 2.468], "ICOHP_eV": [-5.45, -4.8], "ICOBI": [0.938, 0.782]}}], "broken_back_bonds_in_the_cell": 0}, "levels_eV": {"about": "The edges are the highest filled and lowest empty levels on the mesh, from the vacuum over the top face. The whole slab's are often states of its untreated back, so the upper half's take only levels with a third or more of their weight above about the starting slab's middle, and can jump by 1 eV or more as a level crosses that share. They are a thin slab's, which may be surface states, and aren't the bulk's ionisation energy or electron affinity.", "edges": {"r²SCAN+rVV10": {"before": {"whole_slab": [-5.17, -4.08], "upper_half": [-5.17, -4.08]}, "after": {"whole_slab": [-5.42, -4.27], "upper_half": [-5.42, -4.27]}}, "HSE06": {"before": {"whole_slab": [-5.33, -3.91], "upper_half": [-5.33, -3.91]}, "after": {"whole_slab": [-5.59, -4.11], "upper_half": [-5.59, -4.11]}}}, "rise_of_the_vacuum_level_over_the_held_atoms'_potential": {"r²SCAN+rVV10": 0.24, "RPBE": 0.25, "rev-vdW-DF2": 0.24, "HSE06": 0.26}}, "other_structures": {"others_that_r²SCAN+rVV10_relaxed_to_within_0.01_to_0.2_eV_a_cell": 0, "some_with_other_sites_or_bonds (which needn't be the next lowest)": [{"r²SCAN+rVV10_energy_above_this_one_eV_a_cell": 0.59, "added_atoms": "1 Br bonded to 1 Ga; 1 H bonded to 1 As and 1 Ga, with at least one of those over 0.6 Å above it. Broken bonds of the surface's own: 1."}]}, "structure": {"about": "Relaxed in r²SCAN+rVV10, in Cartesian Å, and without its 36 deepest atoms.", "cell": [[11.98, 0.0, 0.0], [0.0, 11.295, 0.0], [0.0, 0.0, 28.0]], "added": ["Br 4.02 4.44 12.19", "H 6.12 7.90 11.26"], "others": ["As 10.01 7.27 10.49", "As 1.98 7.29 10.49", "As 6.00 1.58 10.48", "As 1.98 1.58 10.47", "As 9.99 1.57 10.45", "Ga 3.79 5.69 10.23", "As 5.97 6.96 10.09", "Ga 0.03 6.06 9.83", "Ga 3.99 0.42 9.81", "Ga 8.16 5.96 9.78", "Ga 7.98 0.41 9.78", "Ga 0.00 0.38 9.77", "Ga 5.95 2.79 8.33", "Ga 2.02 2.78 8.31", "Ga 2.00 8.40 8.31", "Ga 10.01 2.78 8.30", "Ga 9.99 8.43 8.29", "As 3.98 4.25 8.26", "As 0.01 4.22 8.25", "As 3.97 9.87 8.23", "As 8.00 9.86 8.21", "As 0.01 9.84 8.21", "As 7.99 4.18 8.20", "Ga 5.98 8.51 8.17"]}, "run_times": ["r²SCAN+rVV10 relaxation of the starting surface in our DFT code, with other functionals' single points (60 atoms): 781 s on 16 vCPUs (AMD EPYC).", "r²SCAN+rVV10 relaxations of a gas in our DFT code, with other functionals' single points, 3 runs (1 to 2 atoms): 320 to 657 s each on 8 vCPUs (AMD EPYC, Intel Xeon).", "relaxations with the treatment undone, on the learned potential PET-MAD-S (1.6): 30 s on 16 vCPUs (AMD EPYC 9755).", "r²SCAN+rVV10 relaxations of the surfaces that products leave behind, in our DFT code, with other functionals' single points, 2 runs (59 to 60 atoms): 2,381 to 2,454 s each on 16 vCPUs (AMD EPYC, Intel Xeon).", "HSE06 single points in our DFT code, from r²SCAN+rVV10's states (60 atoms): 89 s on one H200.", "basin hopping on the learned potentials PET-MAD-XS and PET-MAD-S (1.6), 2 runs (62 atoms): 741 to 1,125 s each on 16 vCPUs (AMD EPYC).", "r²SCAN+rVV10 relaxations of a coverage's candidates in our DFT code, with other functionals' single points (62 atoms): 3,057 s on 16 vCPUs (Intel Xeon).", "relaxations with a learned potential, and not DFT, 2 runs (62 atoms): 1 s each on one shared H100.", "HSE06 single points in our DFT code, from r²SCAN+rVV10's states (62 atoms): 114 s on one H100.", "a look for atoms to remove, on the learned potential PET-MAD-S (1.6): 27 s on 16 vCPUs (AMD EPYC 9755)."]}